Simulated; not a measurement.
{"series": "AlN with 4 X on cation sites and 4 Si on cation sites, in a cell of 48 formula units, as a film at -2% strain", "what_changes": "the element X", "about": "These values are gathered from the members' own records, and the series may have further members that aren't given here. A pair of members is compared in the methods that have both. The methods disagree on it if two put it in opposite orders, each by more than any stated margin, and it's otherwise too close to tell if one is within that margin. Signs are counted likewise. A percentage is null where the mean size is within the margin. Agreement between methods doesn't show that they're right.", "quantities": [{"quantity": "the wurtzite phase's gap, in eV", "methods_and_checks": ["DFT, from structures that the learned potential PET-MAD proposed. Each semilocal functional has its own relaxations, and any other method is a single point on those of r²SCAN+rVV10. A film is a bulk cell, strained from its own composition's stress-free wurtzite phase. The gap counts a defect's level. The nearest checks against measurements follow. The HSE06 gap, against AlScN, AlBN, AlYN and ZnMgO films: 12% off on 13 values (mark 10%); the changes are 39% off; 7 of 8 go the right way. This missed our marks."], "members": [{"member": "Mg", "r²SCAN+rVV10": 4.41, "r²SCAN": 4.41, "PBEsol": 3.67, "LDA": 3.9, "HSE06": 5.2}, {"member": "Ca", "r²SCAN+rVV10": 3.74, "r²SCAN": 3.75, "PBEsol": 3.09, "LDA": 3.31, "HSE06": 4.54}, {"member": "Zn", "r²SCAN+rVV10": 4.0, "r²SCAN": 4.01, "PBEsol": 3.32, "LDA": 3.56, "HSE06": 4.86}], "agreement": {"margin": 0.03, "all methods": {"on_each_member's_sign": {"agree": 3, "disagree": 0}, "on_each_pair's_order": {"agree": 3, "disagree": 0}}, "r²SCAN against r²SCAN+rVV10": {"on_each_member's_sign": {"agree": 3, "disagree": 0}, "on_each_pair's_order": {"agree": 3, "disagree": 0}, "mean_difference": 0.00667, "mean_absolute_difference_as_percent_of_the_mean_size": 0.2, "mean_absolute_difference_in_changes_between_members_as_percent_of_their_mean_size": 1.5}, "PBEsol against r²SCAN+rVV10": {"on_each_member's_sign": {"agree": 3, "disagree": 0}, "on_each_pair's_order": {"agree": 3, "disagree": 0}, "mean_difference": -0.69, "mean_absolute_difference_as_percent_of_the_mean_size": 17.0, "mean_absolute_difference_in_changes_between_members_as_percent_of_their_mean_size": 13.4}, "LDA against r²SCAN+rVV10": {"on_each_member's_sign": {"agree": 3, "disagree": 0}, "on_each_pair's_order": {"agree": 3, "disagree": 0}, "mean_difference": -0.46, "mean_absolute_difference_as_percent_of_the_mean_size": 11.4, "mean_absolute_difference_in_changes_between_members_as_percent_of_their_mean_size": 11.9}, "HSE06 against r²SCAN+rVV10": {"on_each_member's_sign": {"agree": 3, "disagree": 0}, "on_each_pair's_order": {"agree": 3, "disagree": 0}, "mean_difference": 0.817, "mean_absolute_difference_as_percent_of_the_mean_size": 20.2, "mean_absolute_difference_in_changes_between_members_as_percent_of_their_mean_size": 10.4}}}, {"quantity": "the barrier to uniform reversal by the layered hexagonal structure, in meV per formula unit", "methods_and_checks": ["DFT, from structures that the learned potential PET-MAD proposed. Each semilocal functional has its own relaxations, and any other method is a single point on those of r²SCAN+rVV10. A film is a bulk cell, strained from its own composition's stress-free wurtzite phase. A barrier is its top over the starting state, so it leaves out the larger climb from any lower structure on the way. Barriers have no measured values. The nearest checks against measurements follow, for r²SCAN+rVV10. The steepest slope of a uniform reversal's energy against its polarisation, in stress-free cells, against alloy films' coercive fields: 4.0 times as large on 9 values (mark 50%). This missed our marks. In clamped AlScN it's 6 times. Films switch by nuclei and moving walls. That slope's relative changes, against those of coercive fields: the changes are 39% off; 12 of 14 go the right way. This met our marks."], "members": [{"member": "Mg", "r²SCAN+rVV10": 581.4, "r²SCAN": 583.1, "PBEsol": 541.1, "LDA": 553.8, "HSE06": 577.0}, {"member": "Ca", "r²SCAN+rVV10": 630.7, "r²SCAN": 629.9, "PBEsol": 582.6, "LDA": 597.6, "HSE06": 625.9}, {"member": "Zn", "r²SCAN+rVV10": 611.3, "r²SCAN": 610.5, "PBEsol": 569.4, "LDA": 586.3, "HSE06": 608.7}], "agreement": {"margin": 2.0, "all methods": {"on_each_member's_sign": {"agree": 3, "disagree": 0}, "on_each_pair's_order": {"agree": 3, "disagree": 0}}, "r²SCAN against r²SCAN+rVV10": {"on_each_member's_sign": {"agree": 3, "disagree": 0}, "on_each_pair's_order": {"agree": 3, "disagree": 0}, "mean_difference": 0.0333, "mean_absolute_difference_as_percent_of_the_mean_size": 0.2, "mean_absolute_difference_in_changes_between_members_as_percent_of_their_mean_size": 5.1}, "PBEsol against r²SCAN+rVV10": {"on_each_member's_sign": {"agree": 3, "disagree": 0}, "on_each_pair's_order": {"agree": 3, "disagree": 0}, "mean_difference": -43.4, "mean_absolute_difference_as_percent_of_the_mean_size": 7.1, "mean_absolute_difference_in_changes_between_members_as_percent_of_their_mean_size": 15.8}, "LDA against r²SCAN+rVV10": {"on_each_member's_sign": {"agree": 3, "disagree": 0}, "on_each_pair's_order": {"agree": 3, "disagree": 0}, "mean_difference": -28.6, "mean_absolute_difference_as_percent_of_the_mean_size": 4.7, "mean_absolute_difference_in_changes_between_members_as_percent_of_their_mean_size": 16.4}, "HSE06 against r²SCAN+rVV10": {"on_each_member's_sign": {"agree": 3, "disagree": 0}, "on_each_pair's_order": {"agree": 3, "disagree": 0}, "mean_difference": -3.93, "mean_absolute_difference_as_percent_of_the_mean_size": 0.6, "mean_absolute_difference_in_changes_between_members_as_percent_of_their_mean_size": 4.5}}}, {"quantity": "the barrier on the lowest free path found, in meV per formula unit", "methods_and_checks": ["DFT, from structures that the learned potential PET-MAD proposed. Each semilocal functional has its own relaxations, and any other method is a single point on those of r²SCAN+rVV10. A film is a bulk cell, strained from its own composition's stress-free wurtzite phase. A barrier is its top over the starting state, so it leaves out the larger climb from any lower structure on the way. On a free path the rows of atoms needn't reverse in step, so its barrier depends on the cell's size. The main method is r²SCAN+rVV10. The other methods have only the saddle that is highest in the main one. Barriers have no measured values. The nearest checks against measurements follow, for r²SCAN+rVV10. The steepest slope of a uniform reversal's energy against its polarisation, in stress-free cells, against alloy films' coercive fields: 4.0 times as large on 9 values (mark 50%). This missed our marks. In clamped AlScN it's 6 times. Films switch by nuclei and moving walls. That slope's relative changes, against those of coercive fields: the changes are 39% off; 12 of 14 go the right way. This met our marks."], "members": [{"member": "Mg", "r²SCAN+rVV10": 90.0, "r²SCAN": 85.8, "PBEsol": 88.3, "LDA": 92.0, "HSE06": 86.5}, {"member": "Ca", "r²SCAN+rVV10": 88.1, "r²SCAN": 86.8, "PBEsol": 84.0, "LDA": 85.7, "HSE06": 88.2}, {"member": "Zn", "r²SCAN+rVV10": 95.1, "r²SCAN": 90.9, "PBEsol": 91.9, "LDA": 96.1, "HSE06": 90.4}], "agreement": {"margin": 2.0, "all methods": {"on_each_member's_sign": {"agree": 3, "disagree": 0}, "on_each_pair's_order": {"agree": 2, "disagree": 0, "too_close_to_tell": 1}}, "r²SCAN against r²SCAN+rVV10": {"on_each_member's_sign": {"agree": 3, "disagree": 0}, "on_each_pair's_order": {"agree": 2, "disagree": 0, "too_close_to_tell": 1}, "mean_difference": -3.23, "mean_absolute_difference_as_percent_of_the_mean_size": 3.6, "mean_absolute_difference_in_changes_between_members_as_percent_of_their_mean_size": 41.4}, "PBEsol against r²SCAN+rVV10": {"on_each_member's_sign": {"agree": 3, "disagree": 0}, "on_each_pair's_order": {"agree": 2, "disagree": 0, "too_close_to_tell": 1}, "mean_difference": -3.0, "mean_absolute_difference_as_percent_of_the_mean_size": 3.3, "mean_absolute_difference_in_changes_between_members_as_percent_of_their_mean_size": 34.3}, "LDA against r²SCAN+rVV10": {"on_each_member's_sign": {"agree": 3, "disagree": 0}, "on_each_pair's_order": {"agree": 2, "disagree": 0, "too_close_to_tell": 1}, "mean_difference": 0.2, "mean_absolute_difference_as_percent_of_the_mean_size": 2.0, "mean_absolute_difference_in_changes_between_members_as_percent_of_their_mean_size": 62.9}, "HSE06 against r²SCAN+rVV10": {"on_each_member's_sign": {"agree": 3, "disagree": 0}, "on_each_pair's_order": {"agree": 2, "disagree": 0, "too_close_to_tell": 1}, "mean_difference": -2.7, "mean_absolute_difference_as_percent_of_the_mean_size": 3.0, "mean_absolute_difference_in_changes_between_members_as_percent_of_their_mean_size": 68.6}}}, {"quantity": "the polarisation that reverses by the layered hexagonal structure, in μC/cm²", "methods_and_checks": ["DFT, from structures that the learned potential PET-MAD proposed. Each semilocal functional has its own relaxations, and any other method is a single point on those of r²SCAN+rVV10. A film is a bulk cell, strained from its own composition's stress-free wurtzite phase. The nearest checks against measurements follow, for r²SCAN+rVV10. The polarisation, against the remanent one of AlScN, AlBN, AlYN, AlGdN, GaScN and ZnMgO films: 7% off on 15 values (mark 10%); the changes are 37% off; 6 of 6 go the right way. This met our marks."], "members": [{"member": "Mg", "r²SCAN+rVV10": 144.9, "r²SCAN": 144.5, "PBEsol": 144.0, "LDA": 146.5}, {"member": "Ca", "r²SCAN+rVV10": 142.3, "r²SCAN": 141.9, "PBEsol": 141.4, "LDA": 143.8}, {"member": "Zn", "r²SCAN+rVV10": 146.1, "r²SCAN": 145.6, "PBEsol": 145.4, "LDA": 147.9}], "agreement": {"margin": 0.3, "all methods": {"on_each_member's_sign": {"agree": 3, "disagree": 0}, "on_each_pair's_order": {"agree": 3, "disagree": 0}}, "r²SCAN against r²SCAN+rVV10": {"on_each_member's_sign": {"agree": 3, "disagree": 0}, "on_each_pair's_order": {"agree": 3, "disagree": 0}, "mean_difference": -0.433, "mean_absolute_difference_as_percent_of_the_mean_size": 0.3, "mean_absolute_difference_in_changes_between_members_as_percent_of_their_mean_size": 2.6}, "PBEsol against r²SCAN+rVV10": {"on_each_member's_sign": {"agree": 3, "disagree": 0}, "on_each_pair's_order": {"agree": 3, "disagree": 0}, "mean_difference": -0.833, "mean_absolute_difference_as_percent_of_the_mean_size": 0.6, "mean_absolute_difference_in_changes_between_members_as_percent_of_their_mean_size": 5.3}, "LDA against r²SCAN+rVV10": {"on_each_member's_sign": {"agree": 3, "disagree": 0}, "on_each_pair's_order": {"agree": 3, "disagree": 0}, "mean_difference": 1.63, "mean_absolute_difference_as_percent_of_the_mean_size": 1.1, "mean_absolute_difference_in_changes_between_members_as_percent_of_their_mean_size": 7.9}}}]}